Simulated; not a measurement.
{"material": "amorphous SiO₂/largely crystalline HfO₂ with an oxide layer of 75% Na and 25% Sn", "family": "dipole layers between amorphous silica and largely crystalline hafnia", "design": {"dopant": "Sn", "codopant": "Na", "share": 75}, "added_cations_1e14_per_cm2": {"Na": 5.44, "Sn": 1.81}, "method": "Learned potentials made this structure. NEP89 quenched the two films, and PET-MAD relaxed them, and then, with every mass set to 25 u, melted the middle of the stack at 5000 K, held it at 3200 K for 4.5 ps, cooled it to 1400 K in 9 ps and then to 100 K, and relaxed it. r²SCAN at 500 eV (PAW, Γ point, dipole correction) then relaxed it for up to 12 steps, towards 0.12 eV/Å. Atoms tagged 0 stayed where the potentials put them, and those tagged 2 moved as one body. The undoped stacks' and crystalline oxides' values were calculated beforehand in the DFT code, with the same PAW files. A threshold shift is the vacuum step of a blank, which is the same stack with a layer of HfO₂, less this stack's.", "check_against_measurements": "This method missed its check: for six elements, differences between mean shifts were 0.32 V off, where 0.25 was allowed and predicting no change gives 0.44. That supports a large change's direction, and not its size. The other quantities are unchecked. No measured shift was compared for Na. No measured shift was compared for Sn.", "limits": "There is no silicon channel, gate metal or fixed charge, and the layer was put at the interface by hand. The potentials have no explicit long-range electrostatics. PET-MAD's energies favour large dipoles more than r²SCAN's do, so it probably exaggerates differences between layers. The slab's free faces can set its gap. The melt's height is fixed by an assumed volume for each oxide, which the added thickness mostly repeats.", "note": "This is one small glass. Its step scatters from glass to glass by 0.6 to 1.2 V, depending on the layer, so only the mean of many is a prediction. A state's shares are as the DFT code divides it among the atoms, and another division would give other shares.", "zero_of_the_shifts": "The blank only adds HfO₂ to HfO₂, which should shift nothing, yet its vacuum step lies 0.26 ± 0.05 V from that of the stack with no layer, for an unknown cause. So the zero of these shifts is unsure by about that much, and those from the blank were mostly more negative than the measured ones.", "threshold_shift_of_all_cells_V": {"mean": -1.238, "standard_error": 0.077, "cells": 121, "mean_from_the_stack_with_no_layer": -0.966}, "r2SCAN": {"vacuum_step_hafnia_less_silica_eV": 0.31, "slab_gap_eV": 3.187, "highest_filled_state_shares": {"O": 0.91, "Si": 0.0, "Hf": 0.04, "Na": 0.05, "Sn": 0.0}, "lowest_empty_state_shares": {"O": 0.62, "Si": 0.07, "Hf": 0.04, "Na": 0.08, "Sn": 0.19}, "threshold_shift_V": -1.903, "largest_force_left_eV_per_angstrom": 0.072, "dopants": {"Na": {"effective_coordination_number": 3.47, "oxygen_bond_angstrom": 2.281, "share_of_its_oxygens_on_Si": 0.18, "share_of_its_oxygens_on_Hf": 0.76}, "Sn": {"effective_coordination_number": 4.93, "oxygen_bond_angstrom": 2.023, "share_of_its_oxygens_on_Si": 0.0, "share_of_its_oxygens_on_Hf": 0.78}}, "Si_O_Si_bridges": 47, "oxygens_on_one_Si": 2, "O_O_bonds": 0}, "structure_from_the_learned_potentials": {"cell_angstrom": [10.5, 10.5, 28.0], "elements": "O O O Si O O Si O O Si Si Si O O Si Si O Si O Si O Si Si Si O O Si O Si O O O Si Si O O Si O O Si O O Si O O O O O O O O O O Si O Si Si O O Si O O O O O O O O Si O O O O O O O Hf Hf Hf Hf Hf Hf O Hf O Hf O O O O Hf O Hf O O O Hf O O Hf O O O O O O Hf Hf O O O O Hf Hf O O O O O O O O O O Hf O O O O O Hf Hf Hf Hf O Hf O Hf O O O O O Hf Na O O Na O Na Na Sn O O Na O Na O Sn", "tags": "100100001000001110111101111100100010100001000010111100110001100001110101211222212111111212221122221122111111212121212111212221212211222212121221111111111111111", "positions_angstrom": [[1.362, 10.271, 12.502], [1.394, 6.51, 7.258], [8.62, 4.161, 5.0], [0.392, 6.639, 10.883], [8.257, 10.079, 8.54], [5.277, 7.773, 5.472], [3.845, 8.242, 6.04], [9.301, 0.424, 6.439], [5.048, 8.357, 9.998], [4.896, 7.31, 8.751], [1.675, 0.043, 8.626], [8.517, 4.153, 8.128], [9.757, 8.275, 7.172], [2.667, 0.768, 7.589], [8.405, 10.045, 10.192], [7.01, 2.33, 10.895], [5.652, 2.371, 11.823], [6.628, 7.547, 6.326], [4.25, 5.978, 9.462], [2.65, 0.188, 11.651], [4.036, 2.214, 9.738], [7.415, 7.758, 12.262], [4.367, 3.67, 6.043], [4.63, 8.303, 11.562], [9.966, 10.076, 10.655], [9.871, 5.492, 11.44], [8.36, 5.05, 11.05], [0.344, 7.916, 11.896], [2.022, 5.938, 5.875], [6.277, 7.185, 7.893], [7.876, 8.692, 10.986], [3.202, 4.806, 5.909], [3.911, 0.792, 6.578], [8.727, 9.536, 7.09], [6.518, 2.652, 9.374], [3.847, 7.892, 7.644], [10.462, 9.515, 12.12], [3.892, 2.138, 5.62], [4.679, 3.568, 7.632], [0.535, 7.675, 7.978], [0.061, 2.708, 6.169], [7.959, 3.522, 11.501], [7.195, 4.681, 5.671], [7.486, 8.92, 6.258], [1.434, 8.998, 8.222], [0.747, 5.16, 5.158], [8.071, 7.788, 13.726], [3.81, 9.864, 5.798], [10.481, 7.125, 9.402], [7.661, 0.853, 10.842], [5.883, 8.261, 12.572], [3.126, 1.686, 12.082], [7.202, 4.192, 7.209], [10.064, 4.243, 5.82], [7.394, 6.184, 11.726], [3.42, 5.717, 10.85], [5.148, 2.332, 8.561], [7.341, 6.294, 5.61], [0.371, 0.977, 8.425], [4.136, 2.67, 11.282], [2.305, 0.073, 10.098], [2.702, 7.331, 5.286], [9.688, 4.899, 7.271], [8.979, 2.593, 8.245], [5.714, 4.137, 5.193], [1.828, 5.896, 10.739], [3.773, 4.247, 11.445], [8.243, 5.01, 9.451], [9.943, 1.676, 7.293], [3.866, 6.899, 11.89], [5.21, 1.019, 7.574], [3.843, 9.637, 12.013], [10.03, 0.723, 23.0], [10.244, 9.94, 15.878], [10.199, 5.45, 15.562], [1.281, 3.116, 20.984], [3.034, 4.534, 21.465], [1.281, 1.871, 22.572], [8.287, 7.116, 22.575], [9.963, 5.488, 17.629], [6.533, 4.535, 21.464], [8.322, 2.858, 18.906], [6.612, 1.653, 19.106], [8.21, 7.994, 18.836], [2.805, 9.397, 18.886], [9.993, 0.249, 17.714], [4.757, 4.2, 17.517], [8.292, 8.365, 20.992], [8.315, 4.122, 17.342], [1.283, 5.644, 21.184], [10.034, 9.78, 21.478], [1.284, 8.366, 20.991], [1.342, 2.681, 18.907], [10.177, 9.437, 19.222], [10.037, 8.412, 22.954], [3.032, 8.414, 22.948], [8.282, 1.869, 22.57], [3.031, 3.166, 22.94], [1.089, 3.911, 17.328], [6.545, 5.396, 17.401], [10.032, 3.165, 22.945], [4.782, 0.396, 21.181], [10.042, 1.725, 19.218], [5.024, 1.556, 17.157], [6.578, 9.494, 19.307], [6.381, 5.035, 15.486], [4.788, 8.073, 18.765], [4.909, 2.798, 18.907], [4.784, 5.648, 21.176], [8.275, 6.658, 17.203], [6.53, 3.165, 22.936], [2.893, 4.23, 19.312], [3.03, 9.782, 21.474], [6.615, 0.235, 17.558], [3.037, 5.971, 22.993], [3.136, 6.903, 19.27], [8.284, 0.392, 21.185], [10.013, 4.267, 19.351], [8.211, 9.3, 17.28], [1.305, 1.086, 17.466], [3.032, 0.726, 22.996], [1.374, 6.567, 17.445], [1.28, 0.394, 21.187], [4.78, 3.122, 20.981], [6.532, 9.783, 21.473], [6.595, 4.216, 19.316], [6.534, 5.972, 22.992], [4.944, 9.482, 17.3], [8.288, 3.116, 20.983], [8.285, 5.645, 21.181], [8.56, 9.361, 15.05], [3.315, 0.355, 17.328], [4.781, 1.871, 22.566], [4.785, 7.118, 22.571], [10.033, 5.97, 22.997], [10.034, 4.531, 21.469], [3.145, 0.338, 15.44], [1.284, 7.117, 22.576], [8.378, 1.424, 17.31], [6.535, 8.414, 22.945], [3.18, 1.717, 19.003], [4.783, 8.37, 20.989], [6.53, 0.725, 22.994], [1.368, 7.89, 18.997], [8.263, 5.793, 14.667], [7.047, 0.036, 15.316], [6.476, 6.944, 18.965], [4.633, 6.28, 14.845], [9.98, 6.956, 19.098], [4.973, 10.136, 14.469], [8.602, 2.728, 15.446], [3.098, 5.454, 17.651], [4.652, 6.734, 17.154], [9.453, 9.921, 13.275], [4.8, 3.236, 15.508], [0.225, 2.681, 14.474], [1.139, 0.684, 14.657], [2.95, 4.855, 15.553], [1.124, 4.133, 15.296]]}, "structure_after_r2SCAN": {"cell_angstrom": [10.5, 10.5, 28.0], "elements": "O O O Si O O Si O O Si Si Si O O Si Si O Si O Si O Si Si Si O O Si O Si O O O Si Si O O Si O O Si O O Si O O O O O O O O O O Si O Si Si O O Si O O O O O O O O Si O O O O O O O Hf Hf Hf Hf Hf Hf O Hf O Hf O O O O Hf O Hf O O O Hf O O Hf O O O O O O Hf Hf O O O O Hf Hf O O O O O O O O O O Hf O O O O O Hf Hf Hf Hf O Hf O Hf O O O O O Hf Na O O Na O Na Na Sn O O Na O Na O Sn", "tags": "100100001000001110111101111100100010100001000010111100110001100001110101211222212111111212221122221122111111212121212111212221212211222212121221111111111111111", "positions_angstrom": [[1.434, 10.212, 12.438], [1.394, 6.51, 7.258], [8.62, 4.161, 5.0], [0.425, 6.578, 10.86], [8.257, 10.079, 8.54], [5.277, 7.773, 5.472], [3.845, 8.242, 6.04], [9.301, 0.424, 6.439], [5.082, 8.353, 9.978], [4.896, 7.31, 8.751], [1.675, 0.043, 8.626], [8.517, 4.153, 8.128], [9.757, 8.275, 7.172], [2.667, 0.768, 7.589], [8.45, 9.996, 10.179], [7.048, 2.272, 10.871], [5.696, 2.333, 11.799], [6.628, 7.547, 6.326], [4.251, 5.972, 9.442], [2.722, 0.181, 11.627], [4.046, 2.243, 9.735], [7.47, 7.667, 12.159], [4.367, 3.67, 6.043], [4.677, 8.291, 11.547], [10.037, 9.99, 10.54], [9.852, 5.485, 11.435], [8.358, 5.006, 11.022], [0.458, 7.868, 11.832], [2.022, 5.938, 5.875], [6.277, 7.185, 7.893], [7.91, 8.612, 10.888], [3.202, 4.806, 5.909], [3.911, 0.792, 6.578], [8.727, 9.536, 7.09], [6.54, 2.603, 9.353], [3.847, 7.892, 7.644], [10.554, 9.461, 12.014], [3.892, 2.138, 5.62], [4.679, 3.568, 7.632], [0.535, 7.675, 7.978], [0.061, 2.708, 6.169], [8.016, 3.462, 11.443], [7.195, 4.681, 5.671], [7.486, 8.92, 6.258], [1.434, 8.998, 8.222], [0.747, 5.16, 5.158], [8.244, 7.595, 13.546], [3.81, 9.864, 5.798], [10.504, 7.066, 9.378], [7.704, 0.798, 10.843], [5.958, 8.205, 12.531], [3.166, 1.68, 12.069], [7.202, 4.192, 7.209], [10.064, 4.243, 5.82], [7.322, 6.114, 11.604], [3.444, 5.699, 10.845], [5.148, 2.332, 8.561], [7.341, 6.294, 5.61], [0.371, 0.977, 8.425], [4.176, 2.666, 11.288], [2.357, 0.076, 10.07], [2.702, 7.331, 5.286], [9.688, 4.899, 7.271], [8.979, 2.593, 8.245], [5.714, 4.137, 5.193], [1.844, 5.8, 10.723], [3.848, 4.25, 11.461], [8.247, 5.012, 9.428], [9.943, 1.676, 7.293], [3.87, 6.912, 11.852], [5.21, 1.019, 7.574], [3.942, 9.655, 11.953], [10.51, 0.419, 22.647], [10.629, 9.667, 15.543], [10.709, 5.256, 15.184], [1.76, 2.812, 20.631], [3.513, 4.229, 21.112], [1.76, 1.566, 22.219], [8.766, 6.811, 22.222], [10.446, 5.218, 17.255], [7.012, 4.23, 21.111], [8.79, 2.599, 18.55], [7.064, 1.397, 18.794], [8.687, 7.705, 18.515], [3.274, 9.108, 18.567], [10.433, -0.022, 17.412], [5.248, 3.95, 17.163], [8.772, 8.06, 20.639], [8.799, 3.874, 16.967], [1.762, 5.34, 20.832], [10.513, 9.475, 21.125], [1.764, 8.061, 20.638], [1.781, 2.41, 18.546], [10.65, 9.132, 18.881], [10.516, 8.107, 22.601], [3.512, 8.109, 22.595], [8.762, 1.564, 22.217], [3.51, 2.862, 22.587], [1.482, 3.586, 16.918], [7.039, 5.134, 17.055], [10.511, 2.86, 22.592], [5.261, 0.091, 20.828], [10.496, 1.435, 18.891], [5.458, 1.298, 16.832], [7.03, 9.194, 18.984], [6.85, 4.796, 15.137], [5.268, 7.801, 18.439], [5.351, 2.538, 18.555], [5.263, 5.344, 20.824], [8.763, 6.434, 16.813], [7.009, 2.86, 22.583], [3.361, 3.942, 18.92], [3.51, 9.477, 21.121], [7.046, -0.002, 17.279], [3.516, 5.666, 22.64], [3.62, 6.616, 18.926], [8.764, 0.087, 20.832], [10.504, 3.975, 18.978], [8.651, 9.071, 17.024], [1.743, 0.792, 17.126], [3.511, 0.421, 22.643], [1.868, 6.258, 17.112], [1.759, 0.089, 20.834], [5.259, 2.817, 20.628], [7.011, 9.478, 21.12], [7.079, 3.941, 18.946], [7.013, 5.667, 22.639], [5.399, 9.22, 16.985], [8.767, 2.812, 20.63], [8.764, 5.34, 20.828], [8.87, 9.092, 14.89], [3.763, 0.074, 17.025], [5.26, 1.567, 22.213], [5.265, 6.813, 22.218], [10.512, 5.665, 22.644], [10.513, 4.227, 21.116], [3.56, 0.047, 15.142], [1.763, 6.812, 22.223], [8.835, 1.175, 16.98], [7.014, 8.109, 22.592], [3.625, 1.446, 18.663], [5.263, 8.066, 20.636], [7.009, 0.42, 22.641], [1.84, 7.591, 18.665], [8.744, 5.592, 14.393], [7.406, -0.188, 15.114], [6.958, 6.655, 18.607], [5.095, 6.068, 14.541], [10.456, 6.656, 18.74], [5.397, 9.848, 14.302], [9.118, 2.452, 15.072], [3.608, 5.198, 17.295], [5.13, 6.493, 16.806], [9.462, 9.845, 13.076], [5.304, 2.991, 15.149], [0.725, 2.511, 14.012], [1.543, 0.547, 14.59], [3.438, 4.597, 15.203], [1.607, 3.921, 14.915]]}, "run_times": ["melt and quench of 2 cells with the learned potential PET-MAD, 64 runs (159 atoms): 3,221 to 5,228 s each on 4 vCPUs (AMD EPYC, Intel Xeon).", "r²SCAN relaxation, 124 runs (159 atoms): 97 to 925 s each on 16 vCPUs (AMD EPYC, Intel Xeon).", "HSE06 single point, 4 runs (159 atoms): 355 to 766 s each on 16 vCPUs (AMD EPYC, Intel Xeon)."]}